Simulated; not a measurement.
{"formula": "Sc5Al", "space_group": "P4/mmm", "property": "a calculation that gave no result", "of": {"calculation": "magnetocrystalline anisotropy", "settings": {"functional": "r2SCAN", "self-consistent": false}}, "method": {"name": "magnetocrystalline anisotropy, for the crystal as relaxed in r²SCAN", "program": "dft"}, "notes": ["The remaining notes are on the crystal's structure and ground state.", "r²SCAN can give a metal moments that are too large, or that the real one lacks, and can choose the wrong order."], "caution": "The crystal's structure or ground state is in some doubt; see the notes after the results.", "structure": {"cell": {"a": 3.35, "c": 12.454}, "sites": [["Sc", "1a", 0, 0, 0], ["Sc", "2g", 0, 0, 0.3577], ["Sc", "2h", 0.5, 0.5, 0.1811], ["Al", "1d", 0.5, 0.5, 0.5]], "relaxed_in": "r²SCAN", "starting_structure": "a calculated one from the Alexandria database"}, "ground_state": {"method": "r²SCAN", "program": "dft", "energy_above_hull_meV_per_atom": 64, "magnetic_order": "ferrimagnetic", "kind_of_order_is_decided_in_this_method": false}, "notes_on_the_results": {"notes": ["The anisotropy is not settled, since the spins' response to spin–orbit coupling could not be solved.", "The remaining notes are on the crystal's structure and ground state.", "The magnetic order is undecided, since the lowest states are too close to rank with confidence.", "In its magnetic order, a distortion shifts atoms by up to 0.07 Å, which is averaged out in the structure that is given."]}, "run_times": {"this_calculation": ["r²SCAN single point with force-theorem magnetic anisotropy, stopped by an error (6 atoms, 363 k-points, spin-polarised): 21 s on 16 vCPUs (AMD EPYC)."]}}